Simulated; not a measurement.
{"formula": "Cs3K3MnBr8", "space_group": "R-3m", "property": "effective masses", "method": {"name": "r²SCAN+U+rVV10 without spin–orbit coupling or phonons, as the bare bands' conductivity masses, averaged over each edge's carriers at 300 K", "program": "The DFT code and BoltzTraP2 26.3.1"}, "notes": ["A carrier's mass is the harmonic mean over directions.", "The distance to the next band is the least at one k-point, among the states within 0.1 eV of the edge.", "A density-of-states mass is that of one band with both spins which would hold as many carriers.", "The moments are held in their order, which a real crystal may have lost at 300 K. Another order, even of nearly the same energy, can halve or double a heavy mass.", "Values are capped at 50 mₑ. A heavier mass is only rough, and the interpolation's noise can make it far too light.", "These masses can depend strongly on the U, and with the same U two codes differed by a quarter in one of our tests. Real carriers in such a crystal may hop as small polarons, which are left out.", "Coordinates of k are in the reciprocal axes of the conventional cell.", "The remaining notes are on the crystal's structure and ground state.", "In our tests on five chlorides and bromides, the gap in r²SCAN with a U was up to 1.5 eV too narrow.", "r²SCAN+U+rVV10 can choose the wrong magnetic order, or give one to a crystal that really has none."], "caution": "Some of these results are doubtful; see the notes after them.", "values": {"electron_mass_mₑ": 0.46, "electron_density_of_states_mass_mₑ": 0.28, "effective_density_of_conduction_states_at_300_K_per_cm3": 3.8e+18, "conduction_bottom_at": "Γ", "distance_to_the_next_conduction_band_of_its_spin_eV": 1.16, "distance_to_the_conduction_bottom_of_the_other_spin_eV": 0.27, "hole_mass_mₑ": 24, "hole_masses_by_direction_mₑ": {"in the ab plane": 18, "along c": "over 50"}, "hole_density_of_states_mass_mₑ": 12, "effective_density_of_valence_states_at_300_K_per_cm3": 9.9e+20, "valence_top_at": "zone-boundary point k = (0, 0.5, 1)", "distance_to_the_next_valence_band_of_its_spin_eV": 0.0, "distance_to_the_valence_top_of_the_other_spin_eV": 0.55}, "structure": {"cell": {"a": 9.282, "c": 24.694}, "sites": [["Cs", "9d", 0.5, 0, 0.5], ["K", "9e", 0.5, 0, 0], ["Mn", "3a", 0, 0, 0], ["Br", "6c", 0, 0, 0.26], ["Br", "18h", 0.1411, 0.8589, 0.0632]], "relaxed_in": "r²SCAN+U+rVV10 (U = 1.7 eV on Mn)", "starting_structure": "a calculated one from the Alexandria database"}, "ground_state": {"method": "r²SCAN+U+rVV10", "program": "dft", "energy_above_hull_meV_per_atom": 61, "magnetic_order": "ferromagnetic", "kind_of_order_is_decided_in_this_method": false}, "notes_on_the_results": {"notes": ["Holes, whose edge lies at the zone-boundary point k = (0, 0.5, 1): 17.5 mₑ in the ab plane and 78 along c, with a harmonic mean of 23.5. Their density-of-states mass, that of one band with both spins which would hold as many carriers as all their valleys do, is 11.6 mₑ. At the edge's own wavevector, the next band of its spin lies 0.11 eV lower. Among the states within 0.1 eV of the edge, that vertical distance falls to zero. The other spin's edge lies about 0.55 eV lower.", "The remaining notes are on the crystal's structure and ground state.", "The magnetic order is undecided, since the lowest states are too close to rank with confidence. The spins lie 9.3 Å or more apart and hardly couple, so they would be paramagnetic at all but the lowest temperatures.", "The gap depends on the order: in r²SCAN+U+rVV10 and on the same k-points, another state, with opposed spins and no net moment, has a gap that is 0.13 eV wider."], "on_the_method": {"known_error": "We have no test on magnets or on bands as narrow as its holes', whose masses depend strongly on the functional and the U, and whose real carriers often hop as small polarons."}}, "run_times": {"this_property": ["r²SCAN+U+rVV10 single point with band energies, 5 runs (15 atoms, 4×4×4 k-mesh, spin-polarised): from 11 s (bands at 41 k-points) to 99 s (bands at 320 k-points) on 16 vCPUs, summing to 4.5 min.", "BoltzTraP2, band interpolation and Boltzmann transport (15 atoms, 4 bands, 96 irreducible k-points): 4 s on 4 vCPUs (AMD EPYC).", "Together these used 73 vCPU-minutes."]}}